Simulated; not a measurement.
{"formula": "ScCoRh2B", "space_group": "P4/mmm", "property": "electric field gradients and quadrupole couplings", "method": {"name": "r²SCAN", "program": "dft", "known_error": "In our tests on 74 crystals, none a known magnet or with a U, 83 quadrupole couplings lay typically 10% from the measured ones, but small ones can be far off, and in four salts with nearly degenerate d orbitals Fe's Mössbauer splittings were mostly 1.6 to 3 times too large."}, "notes": ["The gradients are for atoms at rest. Vzz is the tensor's principal value of largest size. A coupling is the size of eQVzz/h, for the isotope's tabulated quadrupole moment Q (Stone, IAEA, INDC(NDS)-0833, 2021).", "The gradients are those of the magnetic state, whose order, uneven filling of the orbitals or slight distortion can give a site a gradient or an asymmetry that the structure's symmetry forbids. Where it makes a site's atoms differ, the largest is given. An NQR line leaves out the hyperfine field of that order, which would split it.", "The remaining notes are on the crystal's structure and ground state.", "r²SCAN puts the magnetic metals Cr, Fe and Co too low in energy beside many of their compounds, so one that has been made can seem unstable, most of all where that element is among its competing phases.", "r²SCAN can give a metal moments that are too large, or that the real one lacks, and can choose the wrong order."], "caution": "Some of these results are doubtful; see the notes after them.", "structure": {"cell": {"a": 4.09, "c": 3.891}, "sites": [["Sc", "1a", 0, 0, 0], ["Co", "1c", 0.5, 0.5, 0], ["Rh", "2e", 0, 0.5, 0.5], ["B", "1d", 0.5, 0.5, 0.5]], "relaxed_in": "r²SCAN", "starting_structure": "a calculated one from the Alexandria database"}, "values": {"sites": {"Sc": {"Vzz_1e21_V_per_m2": -0.62, "asymmetry": 0.0, "isotope": "45Sc", "quadrupole_coupling_size_MHz": 3.28, "highest_NQR_line_MHz": 0.704}, "Co": {"Vzz_1e21_V_per_m2": -7.48, "asymmetry": 0.0, "isotope": "59Co", "quadrupole_coupling_size_MHz": 75.9, "highest_NQR_line_MHz": 16.3}, "Rh": {"Vzz_1e21_V_per_m2": -5.67, "asymmetry": 0.05}, "B": {"Vzz_1e21_V_per_m2": -0.06, "asymmetry": 0.0, "Vzz_axis": "along c (towards a neighbouring Co)", "isotope": "11B", "quadrupole_coupling_size_MHz": 0.057, "highest_NQR_line_MHz": 0.028}}}, "ground_state": {"method": "r²SCAN", "program": "dft", "energy_above_hull_meV_per_atom": 51, "magnetic_order": "ferromagnetic"}, "notes_on_the_results": {"notes": ["By Löwdin's projections, B's p orbital along the axis of Vzz holds 0.92 electrons, and the two across it 0.92 each on average. These counts move charge from anions to cations, so they compare only between sites with like neighbours, and to about 0.03 electron. In our tests an imbalance of under 0.2 electron followed the gradient poorly.", "At Sc, Co and Rh, a coarser mesh of k-points may change the gradient by up to a quarter, or by 0.04 × 10²¹ V/m² where it is small."]}, "run_times": {"this_property": ["r²SCAN single point with electric field gradients (5 atoms, 5,880 k-points, spin-polarised): 37 s on 16 vCPUs (AMD EPYC).", "r²SCAN single point with electric field gradients (5 atoms, 2,662 k-points, spin-polarised): 52 s on 4 vCPUs (AMD EPYC).", "r²SCAN single point (5 atoms, 1,792 k-points, spin-polarised): 58 s on 4 vCPUs (AMD EPYC).", "Together these used 17 vCPU-minutes."]}}